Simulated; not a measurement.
{"formula": "Sr2PtZn3Ge4", "space_group": "P-4m2", "property": "Bader charges", "method": {"name": "r²SCAN, with Bader's analysis of the density", "program": "our DFT code", "known_error": "In our tests on over 100 crystals, our DFT code's and VASP's mean charges of an element differed by 0.01 e in the median, and by about 0.3 e at most, in perchlorates, where our DFT code's match a calculation with all the electrons."}, "notes": ["Sites are numbered by element in the order of the structure's list, and are given only where an element's atoms differ by 0.05 e or more.", "A Bader charge is not an oxidation state: in a salt it's usually smaller, and in an alloy it also counts how the atoms share the space.", "Our own script averages the atoms' charges, and gives any maximum of the density on a bond between two like atoms of a non-metal or metalloid to those atoms.", "Electrons between the atoms, as in an electride, count as an atom's unless the density has a maximum there.", "The values leave out spin–orbit coupling."], "values": {"mean_charges_e": {"Sr": 1.39, "Pt": -1.05, "Zn": 0.05, "Ge": -0.47}, "charges_of_unlike_sites_e": {"Zn1": 0.22, "Zn2": -0.04, "Ge1": -0.55, "Ge2": -0.54, "Ge3": -0.39}, "mean_basin_volumes_Å3": {"Sr": 18.6, "Pt": 24.9, "Zn": 16.5, "Ge": 22.3}}, "structure": {"cell": {"a": 4.391, "c": 10.409}, "sites": [["Sr", "2g", 0, 0.5, 0.2477], ["Pt", "1a", 0, 0, 0], ["Zn", "1b", 0.5, 0.5, 0], ["Zn", "2g", 0, 0.5, 0.6322], ["Ge", "1c", 0.5, 0.5, 0.5], ["Ge", "1d", 0, 0, 0.5], ["Ge", "2g", 0, 0.5, 0.8736]], "relaxed_in": "r²SCAN", "starting_structure": "a calculated one from the Alexandria database"}, "ground_state": {"method": "r²SCAN", "program": "our DFT code", "energy_above_hull_meV_per_atom": 54, "magnetic_order": "none"}, "run_times": {"this_property": ["Our DFT code, r²SCAN single point with Bader charges (10 atoms, 432 k-points): 69 s on 4 vCPUs (AMD EPYC)."]}}